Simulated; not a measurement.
{"formula": "HoHP4O12", "space_group": "P2_1/c", "property": "band gap", "method": {"name": "HSE06, without phonons or spin–orbit coupling", "program": "our DFT code"}, "notes": ["HSE06's band edges were sought on its k-mesh, at points where the ground state's bands lie at or near their edges, and where its own levels pointed to a narrower gap. So a place that symmetry doesn't fix is usually taken from those bands, and is only rough.", "Real 4f levels can lie within the gap, and absorb light below it.", "Coordinates of k are in the reciprocal axes of the conventional cell.", "The remaining notes are on the crystal's structure and ground state.", "Ho is calculated as trivalent, with its 4f electrons held in the core, so their moment and levels are left out. Its PAW file is pslibrary's, regenerated with an added f projector that was set by agreement with VASP."], "values": {"band_gap_eV": 7.72, "gap_type": "indirect, but nearly direct", "valence_top_at": "near k = (0.44, 0.37, 0.03)", "conduction_bottom_at": "Γ", "least_direct_gap_eV": 7.74, "least_direct_gap_at": "Γ"}, "structure": {"cell": {"a": 13.639, "b": 7.121, "c": 9.607, "beta": 101.23}, "sites": [["Ho", "4e", 0.2303, 0.0564, 0.0604], ["H", "4e", 0.2893, 0.6373, 0.9444], ["P", "4e", 0.095, 0.1042, 0.713], ["P", "4e", 0.1125, 0.714, 0.7944], ["P", "4e", 0.3986, 0.152, 0.8106], ["P", "4e", 0.4009, 0.6782, 0.1254], ["O", "4e", 0.0143, 0.6776, 0.8564], ["O", "4e", 0.0825, 0.6174, 0.1862], ["O", "4e", 0.1162, 0.1408, 0.8687], ["O", "4e", 0.1354, 0.5502, 0.7098], ["O", "4e", 0.1642, 0.1735, 0.6233], ["O", "4e", 0.1913, 0.726, 0.4182], ["O", "4e", 0.3338, 0.6841, 0.6738], ["O", "4e", 0.3369, 0.0799, 0.9096], ["O", "4e", 0.3542, 0.5744, 0.9876], ["O", "4e", 0.3586, 0.2093, 0.1998], ["O", "4e", 0.4437, 0.5249, 0.2385], ["O", "4e", 0.4998, 0.7303, 0.5937]], "relaxed_in": "r²SCAN", "starting_structure": "a measured one from the Crystallography Open Database"}, "ground_state": {"method": "r²SCAN", "program": "our DFT code", "energy_above_hull_meV_per_atom": 0, "band_gap_eV": 6.52, "magnetic_order_without_4f_moments": "none"}, "notes_on_the_results": {"on_the_method": {"known_error": "In our tests on 19 crystals other than halides to which it gave over 6 eV, HSE06 missed the measured gap, mostly an edge of absorption, by 0.65 eV on average, and was usually too narrow."}}, "run_times": {"this_property": ["Our DFT code, HSE06 single point with band energies (72 atoms, 9 k-points, bands at 9 k-points): 12 min on 32 vCPUs (AMD EPYC)."]}}